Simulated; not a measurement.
{"formula": "Sr3CaBr8", "space_group": "R-3m", "property": "refractive index and optical absorption", "method": {"name": "r²SCAN+rVV10 by independent particles, moved to HSE06's gap, without excitons, local fields, phonons or spin–orbit coupling", "program": "dft", "known_error": "In our tests on 54 crystals with direct gaps over 1.2 eV, it missed the refractive index measured below the gap by 3% on average, while Abbe numbers were about a quarter too high, and absorption near the edge was often only half the measured."}, "notes": ["Local fields would lower the index and the absorption most for light polarised perpendicular to its layers. In our tests on four layered semiconductors, that index less the one within the layers was 0.2 to 0.6 too high, so a large birefringence may be half the real one, and a small one many times too small or of the wrong sign.", "The onsets rest on HSE06's gap, which is too narrow in such halides, and leave out excitons, which lower a real edge and so take back part of that error. In our tests on five, that gap lay from 1.5 eV under the measured edge of absorption to 0.3 above it.", "The remaining notes are on the crystal's structure and ground state.", "The gap of a halide in r²SCAN+rVV10 is typically 25 to 35% too narrow, by our tests."], "caution": "Some of these results are doubtful; see the notes after them.", "structure": {"cell": {"a": 9.032, "c": 17.873}, "sites": [["Sr", "9d", 0.5, 0, 0.5], ["Ca", "3b", 0, 0, 0.5], ["Br", "6c", 0, 0, 0.2519], ["Br", "18h", 0.16, 0.84, 0.585]], "relaxed_in": "r²SCAN+rVV10", "starting_structure": "a calculated one from the Alexandria database"}, "values": {"refractive_index_at_long_wavelengths": 1.75, "electronic_permittivity": 3.05, "refractive_index_at_589_nm": 1.78, "refractive_index_at_589_nm_by_polarisation": {"across c": 1.79, "along c": 1.76}, "birefringence_at_long_wavelengths": 0.03, "birefringence_at_589_nm": 0.031, "abbe_number": 35, "onset_of_direct_absorption_at_1_per_μm_eV": 5.74, "onset_above_band_gap_eV": 0.27, "onset_of_direct_absorption_at_10_per_μm_eV": 6.28, "direct_absorption_at_589_nm_per_μm": 0, "efficiency_of_an_ideal_solar_cell_0.5_μm_thick_by_direct_absorption_percent": 0.0}, "ground_state": {"method": "r²SCAN+rVV10", "program": "dft", "energy_above_hull_meV_per_atom": 47, "magnetic_order": "none"}, "notes_on_the_results": {"notes": ["Every transition is moved up by 0.64 eV, which makes the least direct gap 5.47 eV, as in HSE06. That is also its band gap.", "The transition across r²SCAN+rVV10's least direct gap, at Γ, is allowed: its Kane energy 2|p|²/m is 1.36 eV, as a mean over polarisations (0.00 across c and 4.1 along c).", "Some polarisation reaches 1 per μm at 5.52 eV, and at 5.99 eV all of them do, a spread of 0.48 eV. By axis, it is first reached at 5.99 eV across c and 5.52 eV along c.", "Up to 12 eV, the mean ε₂, smoothed by 0.1 eV, has peaks of 4.8 at 7.2 eV, 5.0 at 9.5 eV and 2.6 at 11.5 eV.", "Spin–orbit coupling, which is left out, narrows the band gap by 0.07 eV, and may move the onsets by as much."]}, "run_times": {"this_property": ["HSE06 single point with band energies (12 atoms, 3×3×3 k-mesh, bands at 2 k-points): 12 s on 16 vCPUs (AMD EPYC).", "r²SCAN+rVV10 single point with independent-particle optics (12 atoms, 50 k-points, 140 bands, k·p interpolation between the k-points): 62 s on 4 vCPUs (AMD EPYC).", "r²SCAN+rVV10 single point with independent-particle optics (12 atoms, 50 k-points, 1 k-point for the optics, 59 empty bands): 24 s on 4 vCPUs (AMD EPYC).", "Together these used 8.9 vCPU-minutes."]}}